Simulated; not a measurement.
{"material": "amorphous SiO₂/largely crystalline HfO₂ with an oxide layer of 75% Li and 25% Ca", "family": "dipole layers between amorphous silica and largely crystalline hafnia", "design": {"dopant": "Li", "codopant": "Ca", "share": 25}, "added_cations_1e14_per_cm2": {"Ca": 1.81, "Li": 5.44}, "method": "Learned potentials made this structure. NEP89 quenched the two films, and PET-MAD relaxed them, and then, with every mass set to 25 u, melted the middle of the stack at 5000 K, held it at 3200 K for 4.5 ps, cooled it to 1400 K in 9 ps and then to 100 K, and relaxed it. r²SCAN at 500 eV (PAW, Γ point, dipole correction) then relaxed it for up to 12 steps, towards 0.12 eV/Å. Atoms tagged 0 stayed where the potentials put them, and those tagged 2 moved as one body. The undoped stacks' and crystalline oxides' values were calculated beforehand in the DFT code, with the same PAW files. A threshold shift is the vacuum step of a blank, which is the same stack with a layer of HfO₂, less this stack's.", "check_against_measurements": "This method missed its check: for six elements, differences between mean shifts were 0.32 V off, where 0.25 was allowed and predicting no change gives 0.44. That supports a large change's direction, and not its size. The other quantities are unchecked. No measured shift was compared for Ca. No measured shift was compared for Li.", "limits": "There is no silicon channel, gate metal or fixed charge, and the layer was put at the interface by hand. The potentials have no explicit long-range electrostatics. PET-MAD's energies favour large dipoles more than r²SCAN's do, so it probably exaggerates differences between layers. The slab's free faces can set its gap. The melt's height is fixed by an assumed volume for each oxide, which the added thickness mostly repeats.", "note": "This is one small glass. Its step scatters from glass to glass by 0.6 to 1.2 V, depending on the layer, so only the mean of many is a prediction. A state's shares are as the DFT code divides it among the atoms, and another division would give other shares.", "zero_of_the_shifts": "The blank only adds HfO₂ to HfO₂, which should shift nothing, yet its vacuum step lies 0.26 ± 0.05 V from that of the stack with no layer, for an unknown cause. So the zero of these shifts is unsure by about that much, and those from the blank were mostly more negative than the measured ones.", "threshold_shift_of_all_cells_V": {"mean": -0.872, "standard_error": 0.086, "cells": 127, "mean_from_the_stack_with_no_layer": -0.613}, "r2SCAN": {"vacuum_step_hafnia_less_silica_eV": -0.612, "slab_gap_eV": 4.228, "highest_filled_state_shares": {"O": 0.96, "Si": 0.0, "Hf": 0.04, "Ca": 0.0, "Li": 0.0}, "lowest_empty_state_shares": {"O": 0.42, "Si": 0.02, "Hf": 0.54, "Ca": 0.02, "Li": 0.01}, "threshold_shift_V": -1.179, "largest_force_left_eV_per_angstrom": 1.375, "dopants": {"Ca": {"effective_coordination_number": 4.84, "oxygen_bond_angstrom": 2.34, "share_of_its_oxygens_on_Si": 0.8, "share_of_its_oxygens_on_Hf": 0.7}, "Li": {"effective_coordination_number": 3.53, "oxygen_bond_angstrom": 1.982, "share_of_its_oxygens_on_Si": 0.5, "share_of_its_oxygens_on_Hf": 0.75}}, "Si_O_Si_bridges": 41, "oxygens_on_one_Si": 14, "O_O_bonds": 0}, "structure_from_the_learned_potentials": {"cell_angstrom": [10.5, 10.5, 28.0], "elements": "O O Si O Si O Si O O O O Si O Si O O Si O O O O O O Si O O O O Si O O O Si Si Si O O Si O O Si O Si O O Si Si O O Si O Si Si O Si Si O O O O O O O O O O O Si O O Si Si Hf O O Hf O Hf Hf O O O O O O Hf O Hf O O O O O Hf Hf O Hf Hf O O Hf Hf O O Hf Hf Hf O O Hf O Hf O O O O O O Hf Hf O O O Hf O Hf O O O O O O O O O O O O Hf O O O Hf Hf O O O Ca O Ca O Li Li Li Li Li Li", "tags": "1110001100010010101011111100111101111010010011000101000010111001101101012222221122122222112122221221112112112121112222121212112111211111211211211111111111111", "positions_angstrom": [[7.464, 2.71, 10.625], [3.744, 5.17, 10.324], [0.399, 5.96, 10.863], [10.055, 2.446, 9.161], [4.059, 4.326, 6.211], [10.076, 6.903, 8.003], [4.939, 5.159, 11.45], [9.321, 1.492, 12.482], [9.13, 8.247, 6.124], [6.52, 6.773, 7.966], [8.006, 0.011, 6.056], [5.591, 7.907, 11.762], [5.602, 4.932, 6.145], [1.937, 6.441, 5.903], [1.177, 7.156, 9.983], [5.473, 0.71, 6.793], [4.146, 3.791, 13.994], [7.048, 4.171, 8.198], [7.122, 7.633, 12.282], [9.766, 10.467, 7.909], [8.698, 0.422, 10.321], [5.582, 7.917, 10.11], [3.827, 0.679, 10.668], [2.808, 1.287, 9.66], [5.055, 3.105, 9.396], [9.507, 6.6, 11.405], [3.003, 5.303, 5.365], [2.064, 6.485, 7.528], [8.087, 1.438, 11.433], [2.498, 4.155, 13.781], [2.471, 3.042, 9.626], [4.79, 3.91, 12.484], [3.913, 1.186, 6.637], [8.542, 7.904, 11.527], [6.574, 3.682, 9.674], [4.001, 10.083, 15.072], [4.819, 6.534, 12.237], [9.46, 9.825, 6.419], [6.333, 4.989, 10.628], [7.665, 1.368, 8.251], [1.809, 9.397, 6.16], [8.145, 8.105, 9.944], [6.841, 5.403, 7.142], [6.835, 9.361, 8.169], [9.212, 9.013, 12.563], [0.784, 2.927, 10.164], [6.793, 7.977, 9.025], [0.389, 10.054, 5.635], [3.007, 0.001, 5.928], [2.658, 9.422, 14.369], [3.948, 2.685, 5.919], [3.722, 4.028, 9.197], [1.074, 7.456, 8.364], [0.328, 6.162, 5.598], [9.141, 1.09, 8.925], [9.542, 6.713, 6.476], [4.499, 5.045, 14.946], [3.537, 4.511, 7.692], [6.975, 0.73, 12.439], [1.403, 9.334, 15.43], [0.41, 4.584, 10.002], [3.166, 1.264, 8.083], [1.465, 8.93, 7.723], [1.031, 2.927, 11.822], [4.861, 9.143, 12.362], [2.218, 7.992, 5.398], [0.802, 5.893, 15.12], [10.067, 2.485, 15.368], [8.254, 5.712, 6.363], [1.276, 1.143, 10.168], [6.946, 0.243, 7.299], [1.037, 4.026, 13.029], [9.774, 8.886, 22.198], [2.77, 2.388, 20.629], [8.019, 4.792, 22.624], [8.023, 0.978, 21.109], [9.768, 2.391, 20.626], [4.521, 0.978, 21.112], [2.676, 7.703, 18.536], [8.183, 1.182, 18.785], [2.771, 7.636, 20.612], [1.022, 10.03, 22.63], [0.747, 1.485, 15.766], [8.025, 10.035, 22.63], [9.772, 5.109, 20.81], [6.273, 8.887, 22.202], [6.271, 10.363, 20.82], [1.024, 6.224, 21.092], [10.467, 3.443, 14.086], [6.437, 6.477, 16.857], [4.519, 10.034, 22.635], [0.852, 1.293, 18.798], [9.777, 7.637, 20.61], [2.773, 3.642, 22.21], [6.272, 3.645, 22.206], [8.02, 2.349, 22.581], [2.707, 2.88, 18.384], [9.77, 3.643, 22.208], [9.774, 10.363, 20.814], [3.17, 9.403, 17.641], [4.556, 0.202, 16.944], [8.4, 0.065, 13.714], [4.524, 2.347, 22.586], [4.508, 6.812, 18.959], [6.385, 7.57, 18.454], [1.022, 0.977, 21.108], [9.63, 2.745, 18.591], [2.63, 6.571, 16.863], [1.022, 7.588, 22.568], [9.71, 7.977, 18.536], [1.022, 4.786, 22.626], [0.798, 5.257, 17.17], [9.856, 3.554, 16.618], [2.933, 7.835, 14.045], [6.272, 5.11, 20.804], [8.025, 7.594, 22.563], [6.267, 2.389, 20.625], [2.774, 5.107, 20.812], [1.248, 10.439, 17.237], [8.023, 6.227, 21.09], [4.678, 1.116, 18.97], [4.524, 4.791, 22.626], [8.067, 6.52, 19.053], [2.772, 8.885, 22.2], [2.308, 3.971, 16.703], [7.82, 10.328, 17.127], [1.018, 2.344, 22.583], [9.733, 6.704, 16.999], [9.781, 9.676, 17.019], [8.762, 1.484, 15.186], [6.274, 7.64, 20.611], [7.811, 9.372, 15.201], [7.876, 3.735, 18.462], [2.301, 10.281, 13.047], [1.014, 6.445, 18.929], [7.951, 8.989, 18.623], [4.526, 7.593, 22.563], [2.884, 1.38, 17.073], [6.208, 2.562, 18.525], [2.772, 10.361, 20.816], [0.998, 8.96, 18.69], [4.606, 3.712, 18.255], [4.523, 6.226, 21.091], [2.728, 6.132, 14.931], [1.015, 5.5, 12.318], [5.966, 9.221, 17.199], [0.844, 3.868, 18.765], [4.611, 0.777, 12.869], [4.227, 2.319, 14.518], [10.108, 7.916, 15.15], [6.315, 1.334, 16.87], [4.885, 5.282, 17.027], [3.187, 9.503, 11.527], [6.382, 7.97, 15.617], [2.487, 2.368, 15.539], [0.9, 0.851, 12.142], [7.986, 5.45, 17.477]]}, "structure_after_r2SCAN": {"cell_angstrom": [10.5, 10.5, 28.0], "elements": "O O Si O Si O Si O O O O Si O Si O O Si O O O O O O Si O O O O Si O O O Si Si Si O O Si O O Si O Si O O Si Si O O Si O Si Si O Si Si O O O O O O O O O O O Si O O Si Si Hf O O Hf O Hf Hf O O O O O O Hf O Hf O O O O O Hf Hf O Hf Hf O O Hf Hf O O Hf Hf Hf O O Hf O Hf O O O O O O Hf Hf O O O Hf O Hf O O O O O O O O O O O O Hf O O O Hf Hf O O O Ca O Ca O Li Li Li Li Li Li", "tags": "1110001100010010101011111100111101111010010011000101000010111001101101012222221122122222112122221221112112112121112222121212112111211111211211211111111111111", "positions_angstrom": [[7.505, 2.722, 10.585], [3.735, 5.185, 10.298], [0.412, 6.007, 10.81], [10.055, 2.446, 9.161], [4.059, 4.326, 6.211], [10.076, 6.903, 8.003], [4.879, 5.126, 11.472], [9.31, 1.517, 12.484], [9.13, 8.247, 6.124], [6.52, 6.773, 7.966], [8.006, 0.011, 6.056], [5.56, 7.861, 11.75], [5.602, 4.932, 6.145], [1.937, 6.441, 5.903], [1.189, 7.21, 9.97], [5.473, 0.71, 6.793], [3.95, 3.781, 14.002], [7.048, 4.171, 8.198], [7.085, 7.541, 12.246], [9.766, 10.467, 7.909], [8.722, 0.423, 10.322], [5.57, 7.897, 10.096], [3.882, 0.696, 10.615], [2.816, 1.303, 9.66], [5.054, 3.106, 9.385], [9.55, 6.65, 11.437], [3.003, 5.303, 5.365], [2.064, 6.485, 7.528], [8.098, 1.449, 11.421], [2.272, 4.049, 13.802], [2.47, 3.06, 9.613], [4.61, 3.864, 12.489], [3.913, 1.186, 6.637], [8.503, 7.903, 11.552], [6.57, 3.683, 9.679], [3.834, 10.093, 14.899], [4.763, 6.508, 12.246], [9.46, 9.825, 6.419], [6.297, 4.941, 10.689], [7.665, 1.368, 8.251], [1.809, 9.397, 6.16], [8.141, 8.097, 9.954], [6.841, 5.403, 7.142], [6.835, 9.361, 8.169], [9.099, 9.005, 12.651], [0.781, 2.956, 10.129], [6.793, 7.977, 9.025], [0.389, 10.054, 5.635], [3.007, 0.001, 5.928], [2.458, 9.55, 14.161], [3.948, 2.685, 5.919], [3.726, 4.032, 9.192], [1.074, 7.456, 8.364], [0.328, 6.162, 5.598], [9.141, 1.09, 8.925], [9.542, 6.713, 6.476], [4.282, 5.089, 14.869], [3.537, 4.511, 7.692], [6.97, 0.783, 12.393], [1.133, 9.686, 15.114], [0.399, 4.628, 9.948], [3.166, 1.264, 8.083], [1.465, 8.93, 7.723], [0.949, 2.97, 11.774], [4.83, 9.108, 12.336], [2.218, 7.992, 5.398], [0.577, 5.96, 14.811], [9.665, 2.878, 15.058], [8.254, 5.712, 6.363], [1.289, 1.16, 10.152], [6.946, 0.243, 7.299], [0.882, 4.12, 12.922], [9.331, 9.398, 21.853], [2.328, 2.901, 20.284], [7.576, 5.305, 22.28], [7.58, 1.491, 20.764], [9.326, 2.903, 20.281], [4.078, 1.491, 20.768], [2.247, 8.218, 18.178], [7.704, 1.7, 18.508], [2.328, 8.149, 20.268], [0.579, 10.543, 22.285], [0.363, 1.841, 15.31], [7.582, 10.547, 22.285], [9.33, 5.622, 20.465], [5.83, 9.4, 21.857], [5.828, 10.876, 20.475], [0.581, 6.737, 20.748], [10.047, 3.793, 13.75], [5.924, 7.125, 16.497], [4.076, 10.546, 22.29], [0.232, 1.661, 18.399], [9.334, 8.149, 20.265], [2.33, 4.154, 21.866], [5.829, 4.158, 21.861], [7.577, 2.861, 22.237], [2.471, 3.359, 18.137], [9.328, 4.155, 21.863], [9.331, 10.876, 20.469], [2.729, 9.94, 17.341], [4.125, 0.796, 16.553], [8.342, 0.234, 13.835], [4.081, 2.859, 22.241], [4.076, 7.313, 18.607], [5.949, 8.146, 18.125], [0.58, 1.49, 20.763], [9.267, 3.192, 18.267], [2.188, 7.026, 16.551], [0.579, 8.101, 22.223], [9.268, 8.37, 18.11], [0.58, 5.299, 22.281], [0.419, 5.656, 16.912], [9.582, 3.944, 16.304], [2.55, 7.934, 13.886], [5.829, 5.622, 20.46], [7.582, 8.107, 22.219], [5.825, 2.902, 20.28], [2.331, 5.619, 20.467], [0.796, 10.87, 16.849], [7.58, 6.74, 20.746], [4.171, 1.748, 18.638], [4.081, 5.304, 22.281], [7.629, 7.016, 18.67], [2.329, 9.398, 21.855], [2.055, 4.476, 16.468], [7.347, 10.869, 16.863], [0.575, 2.856, 22.238], [9.401, 7.075, 16.555], [9.287, 10.11, 16.412], [8.327, 1.927, 15.055], [5.831, 8.152, 20.267], [6.993, 10.053, 14.945], [7.517, 4.249, 18.032], [2.27, 10.389, 12.802], [0.571, 6.917, 18.601], [7.606, 9.488, 18.279], [4.083, 8.106, 22.219], [2.397, 1.867, 16.8], [5.865, 3.116, 18.209], [2.329, 10.874, 20.472], [0.498, 9.403, 18.257], [4.265, 4.306, 18.024], [4.08, 6.738, 20.746], [2.498, 6.186, 14.797], [1.143, 5.563, 12.2], [5.488, 9.888, 17.127], [0.495, 4.289, 18.482], [4.656, 0.762, 12.834], [4.043, 2.303, 14.578], [10.167, 7.987, 14.61], [5.886, 1.896, 16.608], [4.54, 5.88, 16.946], [3.226, 9.542, 11.41], [5.564, 8.745, 15.285], [1.933, 2.866, 15.381], [0.862, 0.909, 12.093], [7.544, 5.997, 17.036]]}, "run_times": ["melt and quench of 2 cells with the learned potential PET-MAD, 64 runs (157 atoms): 1,968 to 5,883 s each on 4 vCPUs (AMD EPYC, Intel Xeon).", "r²SCAN relaxation, 127 runs (157 atoms): 94 to 970 s each on 16 vCPUs (AMD EPYC, Intel Xeon).", "HSE06 single point, 4 runs (157 atoms): 369 to 795 s each on 16 vCPUs (AMD EPYC, Intel Xeon)."]}